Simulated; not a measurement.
{"material": "amorphous Al₅₃Si₄₇ oxynitride with 15% N", "family": "amorphous high-κ oxides", "design": {"base": "Al", "second": "Si", "second_percent": 47, "third": null, "third_percent": 0, "fourth": null, "fourth_percent": 0, "nitrogen": 15}, "nominal_atomic_percent": {"Al": 20.28, "N": 9.26, "O": 52.48, "Si": 17.98}, "method": "One cell of this glass, which learned potentials quenched from the melt and DFT then relaxed. One cell's values scatter about the glass's. Springs kept the hot anions from pairing. So fast a quench leaves more disorder than a real glass has, and the composition may really crystallise or unmix. VASP then calculated the cells in r²SCAN+rVV10 at one k-point, without spin. A cell counts as relaxed if no force is over 0.15 eV/Å. A learned potential proposes how the ions follow a strain or a field, and directions in which it slides are pinned. That can leave one cell's modulus a fifth too high. The moduli are Voigt's averages, an upper bound. Neighbours are counted within 1.32 times the cation's usual distance to its three nearest anions, and their means are over the cations. The mean bond length averages each kind of bond's median. The formation energy is from the elements' crystals and molecules, whose runs had their own cutoff and k-meshes, with no correction. The electrons' responses are plain r²SCAN's. The spectrum is of independent electrons on a finer mesh, with the empty bands raised by HSE06's shift. Tauc's line is fitted where α is 30,000 to 200,000 per cm, and no gap is given where it ends well below the cells' lowest transitions. The index is at 633 nm, from ε∞ in a finite field, with that spectrum's dispersion.", "check_against_measurements": {"summary": "Against measurements on dense films and bulk glasses of oxides and oxynitrides, this method's mean error, and its root-mean-square error in a change, were: density 1% low and 5% (45 cases); Young's modulus 18% low and 21% (29 cases); index 1% high and 3% (34 cases); dielectric constant κ 3% low and 37% (76 cases); Tauc gap 13% low and 23% (31 cases, and 1 with no value). Over amorphous materials of all sorts, they were 1% high and 2% for 50 bond lengths, and 1% high and 13% for 53 coordination numbers. No formation energy or thermal conductivity was compared.", "properties": {"density": {"bar": "met", "least_change_taken_as_resolved": "12%"}, "Young's modulus": {"bar": "missed, with an error in a change of 21% (23% among films), against a bar of 11% and 64% for predicting no change", "least_change_taken_as_resolved": "26%"}, "refractive index": {"bar": "missed, with an error in a change of 4.1% among films, against a bar of 3.5% and 19% for predicting no change", "least_change_taken_as_resolved": "7%"}, "dielectric constant κ": {"bar": "missed, with an error in a change of 37% (45% among films), against a bar of 15% and 90% for predicting no change", "least_change_taken_as_resolved": "57%"}, "Tauc gap": {"bar": "missed, with an error in a change of 23%, against a bar of 9% and 39% for predicting no change", "least_change_taken_as_resolved": "26%"}, "mean bond length": {"bar": "missed, with an error in a change of 2.7% among films, against a bar of 2% and 22% for predicting no change", "least_change_taken_as_resolved": "4%"}, "mean coordination number": {"bar": "missed, with an error in a change of 13% (15% among films), against a bar of 10% and 69% for predicting no change", "least_change_taken_as_resolved": "17%"}}}, "atoms_in_the_cell": {"Al": 20, "N": 10, "O": 51, "Si": 18}, "density_g_per_cm3": 2.929, "youngs_modulus_gpa": 132.836, "mean_coordination": 4.289, "mean_bond_length_angstrom": 1.762, "formation_energy_ev_per_atom": -2.723, "static_dielectric_constant": 7.511, "refractive_index": 1.691, "tauc_gap_ev": 5.614, "bulk_modulus_gpa": 89.864, "shear_modulus_gpa": 52.98, "electronic_dielectric_constant": 2.813, "hse06_gap_between_levels_at_gamma_ev": 4.632, "failures": [], "structure_from_the_learned_potential": {"cubic_cell_side_angstrom": 10.444, "positions_angstrom": {"Al": [[10.343, 4.668, 4.017], [9.249, 5.191, 0.823], [1.228, 1.464, 7.599], [2.132, 8.168, 5.809], [7.471, 8.46, 4.027], [1.261, 3.64, 10.059], [7.094, 3.158, 9.7], [4.161, 7.135, 0.573], [6.603, 4.015, 6.955], [3.192, 2.332, 0.91], [6.462, 6.018, 10.189], [2.239, 8.718, 2.574], [3.861, 5.274, 5.706], [1.871, 2.616, 5.265], [6.031, 6.311, 3.036], [10.408, 7.477, 3.815], [3.839, 3.167, 8.172], [6.091, 6.693, 6.327], [9.543, 3.056, 6.077], [5.684, 8.353, 9.09]], "N": [[2.348, 6.829, 8.848], [2.6, 7.252, 1.496], [3.769, 0.729, 0.265], [8.035, 4.907, 9.801], [4.271, 2.844, 2.356], [9.367, 3.751, 2.057], [10.233, 5.839, 7.939], [4.956, 6.629, 9.294], [3.667, 9.835, 2.912], [0.646, 5.407, 0.152]], "O": [[8.548, 3.731, 7.361], [5.857, 0.572, 1.925], [6.368, 2.95, 0.766], [6.72, 0.221, 7.508], [5.618, 4.958, 5.884], [0.333, 2.562, 8.956], [2.487, 1.16, 4.565], [3.374, 9.284, 5.602], [0.725, 9.256, 1.894], [1.537, 8.139, 4.122], [4.463, 5.577, 3.665], [8.56, 9.54, 1.186], [1.969, 6.336, 6.004], [4.26, 6.882, 6.631], [0.254, 1.783, 6.121], [1.309, 2.606, 1.13], [7.328, 9.618, 5.272], [7.119, 7.795, 10.148], [7.328, 5.14, 2.932], [4.462, 9.439, 8.615], [2.464, 2.612, 7.025], [8.882, 6.823, 1.244], [10.283, 0.631, 0.222], [9.964, 6.264, 5.097], [3.595, 4.782, 7.521], [9.952, 1.076, 2.621], [6.958, 2.499, 3.232], [2.983, 3.3, 9.791], [0.008, 8.126, 9.31], [6.498, 2.448, 6.265], [9.112, 8.486, 3.604], [6.371, 8.16, 7.372], [2.214, 0.39, 8.51], [6.813, 7.991, 2.408], [4.872, 8.772, 0.642], [5.495, 6.077, 1.267], [8.825, 3.723, 4.59], [0.492, 5.977, 2.854], [8.23, 1.876, 9.42], [0.506, 4.232, 5.841], [3.069, 3.951, 4.707], [10.15, 0.284, 8.187], [4.563, 1.476, 7.992], [8.739, 8.821, 7.435], [0.817, 8.683, 6.822], [7.373, 5.8, 7.355], [6.489, 7.125, 4.663], [0.837, 3.137, 3.685], [4.964, 0.699, 5.305], [5.821, 3.669, 8.551], [2.536, 4.647, 2.054]], "Si": [[3.711, 0.312, 9.034], [7.98, 3.722, 3.15], [5.847, 2.193, 2.08], [10.231, 9.056, 7.967], [3.724, 6.325, 8.151], [7.894, 8.078, 1.162], [3.679, 4.216, 3.158], [3.633, 0.041, 4.566], [4.53, 10.157, 1.468], [0.488, 5.795, 6.362], [9.978, 10.236, 1.576], [0.146, 2.531, 2.329], [0.783, 6.654, 9.199], [8.641, 5.203, 8.176], [1.632, 5.928, 1.618], [9.698, 1.334, 9.387], [5.666, 1.164, 6.679], [7.352, 9.351, 6.826]]}}, "structure_relaxed_by_dft": {"cubic_cell_side_angstrom": 10.43, "positions_angstrom": {"Al": [[10.342, 4.673, 4.037], [9.228, 5.185, 0.835], [1.22, 1.462, 7.584], [2.158, 8.144, 5.801], [7.449, 8.462, 4.021], [1.258, 3.638, 10.043], [7.082, 3.148, 9.681], [4.156, 7.122, 0.575], [6.593, 4.017, 6.939], [3.182, 2.337, 0.91], [6.45, 6.003, 10.178], [2.243, 8.704, 2.571], [3.831, 5.278, 5.695], [1.854, 2.61, 5.261], [6.018, 6.301, 3.037], [10.398, 7.477, 3.81], [3.827, 3.167, 8.159], [6.072, 6.688, 6.32], [9.51, 3.037, 6.065], [5.675, 8.349, 9.093]], "N": [[2.337, 6.815, 8.832], [2.598, 7.241, 1.492], [3.763, 0.735, 0.252], [8.021, 4.904, 9.791], [4.266, 2.831, 2.358], [9.34, 3.724, 2.036], [10.219, 5.834, 7.938], [4.951, 6.621, 9.284], [3.674, 9.824, 2.9], [0.641, 5.398, 0.155]], "O": [[8.533, 3.733, 7.352], [5.861, 0.573, 1.899], [6.372, 2.963, 0.771], [6.72, 0.225, 7.508], [5.594, 4.956, 5.881], [0.334, 2.558, 8.943], [2.475, 1.157, 4.555], [3.395, 9.265, 5.582], [0.718, 9.221, 1.9], [1.549, 8.12, 4.119], [4.454, 5.569, 3.668], [8.544, 9.537, 1.183], [1.984, 6.307, 5.976], [4.248, 6.89, 6.626], [0.246, 1.772, 6.107], [1.307, 2.603, 1.13], [7.315, 9.622, 5.266], [7.117, 7.785, 10.132], [7.326, 5.141, 2.93], [4.46, 9.43, 8.59], [2.453, 2.615, 7.016], [8.876, 6.818, 1.252], [10.285, 0.622, 0.222], [9.961, 6.266, 5.098], [3.588, 4.78, 7.511], [9.949, 1.066, 2.629], [6.945, 2.495, 3.241], [2.981, 3.302, 9.78], [0.008, 8.124, 9.307], [6.521, 2.445, 6.256], [9.092, 8.475, 3.604], [6.364, 8.148, 7.37], [2.207, 0.376, 8.476], [6.795, 7.986, 2.407], [4.867, 8.764, 0.621], [5.488, 6.067, 1.273], [8.818, 3.727, 4.579], [0.484, 5.968, 2.855], [8.217, 1.863, 9.411], [0.497, 4.22, 5.846], [3.053, 3.94, 4.704], [10.136, 0.277, 8.173], [4.558, 1.479, 7.974], [8.737, 8.797, 7.412], [0.832, 8.647, 6.811], [7.362, 5.8, 7.336], [6.473, 7.124, 4.657], [0.828, 3.136, 3.685], [4.956, 0.722, 5.291], [5.812, 3.663, 8.536], [2.528, 4.636, 2.054]], "Si": [[3.704, 0.313, 9.011], [7.97, 3.716, 3.14], [5.842, 2.192, 2.077], [10.228, 9.039, 7.95], [3.718, 6.322, 8.145], [7.883, 8.072, 1.164], [3.672, 4.203, 3.159], [3.633, 0.045, 4.549], [4.527, 10.151, 1.449], [0.496, 5.787, 6.365], [9.969, 10.217, 1.58], [0.143, 2.527, 2.327], [0.779, 6.648, 9.2], [8.626, 5.204, 8.169], [1.628, 5.918, 1.616], [9.69, 1.325, 9.376], [5.668, 1.167, 6.667], [7.344, 9.337, 6.821]]}}, "run_times": ["melt and quench on the learned potential PET-MAD-S 1.6 (with VASP's single points, to correct its pressure), 6 runs (97 to 102 atoms): 3,595 to 14,455 s each on 4 vCPUs (AMD EPYC, Intel Xeon).", "r²SCAN+rVV10 relaxation in VASP, 6 runs (97 to 102 atoms): 211 to 475 s each on 16 vCPUs (AMD EPYC, Intel Xeon).", "r²SCAN response to a field in VASP, 4 runs (99 to 102 atoms): 532 to 2,235 s each on 16 vCPUs (AMD EPYC, Intel Xeon).", "r²SCAN+rVV10 force constants in VASP, 4 runs (99 to 102 atoms): 295 to 705 s each on 16 vCPUs (AMD EPYC, Intel Xeon).", "r²SCAN+rVV10 elastic constants in VASP, 6 runs (97 to 102 atoms): 428 to 871 s each on 16 vCPUs (AMD EPYC, Intel Xeon).", "HSE06 levels in VASP, 4 runs (99 to 102 atoms): 140 to 185 s each on 16 vCPUs (AMD EPYC).", "r²SCAN optical spectrum in VASP, 4 runs (99 to 102 atoms): 440 to 639 s each on 16 vCPUs (AMD EPYC).", "r²SCAN response to a field in VASP (again, by damped steps, as the Born charges had missed their sum rule) (102 atoms): 2,132 s on 16 vCPUs (AMD EPYC)."]}